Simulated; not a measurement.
{"formula": "CsRbK2I4", "space_group": "P2/m", "property": "refractive index and optical absorption", "method": {"name": "r²SCAN+rVV10 by independent particles, moved to HSE06's gap, without excitons, local fields, phonons or spin–orbit coupling", "program": "dft", "known_error": "In our tests on 54 crystals with direct gaps over 1.2 eV, it missed the refractive index measured below the gap by 3% on average, while Abbe numbers were about a quarter too high, and absorption near the edge was often only half the measured."}, "notes": ["The onsets rest on HSE06's gap, which is too narrow in such halides, and leave out excitons, which lower a real edge and so take back part of that error. In our tests on five, that gap lay from 1.5 eV under the measured edge of absorption to 0.3 above it.", "The remaining notes are on the crystal's structure and ground state.", "The gap of a halide in r²SCAN+rVV10 is typically 25 to 35% too narrow, by our tests.", "With spin–orbit coupling a gap in r²SCAN+rVV10 is usually too narrow, so it needn't be nearer the real one than the gap without."], "caution": "Some of these results are doubtful; see the notes after them.", "structure": {"cell": {"a": 8.859, "b": 5.104, "c": 8.927, "beta": 109.24}, "sites": [["Cs", "1a", 0, 0, 0], ["Rb", "1e", 0.5, 0.5, 0], ["K", "1f", 0, 0.5, 0.5], ["K", "1g", 0.5, 0, 0.5], ["I", "2m", 0.2511, 0, 0.7334], ["I", "2n", 0.264, 0.5, 0.2721]], "relaxed_in": "r²SCAN+rVV10", "starting_structure": "a calculated one from the Alexandria database"}, "values": {"refractive_index_at_long_wavelengths": 1.71, "electronic_permittivity": 2.94, "refractive_index_at_589_nm": 1.75, "birefringence_at_long_wavelengths": 0.003, "birefringence_at_589_nm": 0.004, "abbe_number": 27, "onset_of_direct_absorption_at_1_per_μm_eV": 4.95, "onset_above_band_gap_eV": 0.02, "onset_of_direct_absorption_at_10_per_μm_eV": 5.7, "direct_absorption_at_589_nm_per_μm": 0, "efficiency_of_an_ideal_solar_cell_0.5_μm_thick_by_direct_absorption_percent": 0.0}, "ground_state": {"method": "r²SCAN+rVV10", "program": "dft", "energy_above_hull_meV_per_atom": 17, "magnetic_order": "none"}, "notes_on_the_results": {"notes": ["Every transition is moved up by 0.50 eV, which makes the least direct gap 4.92 eV, as in HSE06. That is also its band gap.", "The transition across r²SCAN+rVV10's least direct gap, at Γ, is allowed: its Kane energy 2|p|²/m is 7.58 eV, as a mean over polarisations. That is summed over the 3 transitions within about 0.03 eV of the lowest.", "The polarisations' onsets lie close together: their spread, from where one reaches 1 per μm to where all do, is 0.02 eV.", "Up to 12 eV, the mean ε₂, smoothed by 0.1 eV, has peaks of 4.7 at 7.0 eV and 5.1 at 8.8 eV.", "Spin–orbit coupling, which is left out, narrows the least direct gap by 0.33 eV, and may move the onsets by as much."]}, "run_times": {"this_property": ["HSE06 single point with band energies (8 atoms, 18 k-points, bands at 6 k-points): 22 s on 16 vCPUs (Intel Xeon).", "r²SCAN+rVV10 single point with independent-particle optics (8 atoms, 48 k-points, 115 bands, k·p interpolation between the k-points): 93 s on 4 vCPUs (Intel Xeon).", "r²SCAN+rVV10 single point with independent-particle optics (8 atoms, 48 k-points, 1 k-point for the optics, 28 empty bands): 44 s on 4 vCPUs (Intel Xeon).", "Together these used 15 vCPU-minutes."]}}